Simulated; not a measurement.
{"formula": "Tl2CuUBr8", "space_group": "P2/m", "property": "relaxed structure and formation energy", "method": {"name": "r²SCAN+U (U = 1 eV on uranium)", "program": "dft", "known_error": "On oxides and halides of Ce and uranium in our tests, it missed measured formation enthalpies by 0.04 eV per atom on average."}, "notes": ["A learned potential took the relaxation's first steps, and DFT finished it. No distortion of lower symmetry was looked for, except any that an order of spins or orbitals brings, so the crystal may be unstable against one.", "The values with spin–orbit coupling rest on a further run, with no atom moved and the spins started along c. All the others leave it out.", "The hull is built from a list of measured and predicted phases of these elements, in the same method. Most of those were relaxed by a learned potential and then loosely by DFT, which in a few left the potential's cell as it was.", "The energies of the metals with a U, and of O₂, F₂ and Cl₂, each have a shift that is fitted to measured formation enthalpies.", "A label such as Br1 counts that element's sites, in the structure's order.", "Our list of phases has no other structure of this formula, so none was compared.", "r²SCAN binds monovalent Cu in halides too weakly against divalent Cu and the metal, by 0.3 to 0.5 eV for each Cu atom in our tests against measurement. So it makes the real CuCl, CuBr and CuI unstable, and halides with less Cu too stable.", "The moments on uranium are the spins alone, without the orbital moment, which opposes the spin and is usually as large or larger. The real moments on uranium, and their order, may be quite different, or they may vanish.", "Uranium has no stable isotope, so this crystal is radioactive.", "Its gap is called direct or indirect in the zone of the magnetic cell, which is twice as large as the crystal's primitive cell and folds its bands.", "The formation energy isn't corrected for spin–orbit coupling.", "In our tests on UO₂, CeO₂ and CeF₃, the gap in r²SCAN+U was about 1 to 3 eV too narrow (against the measured gaps in Chen and Kaltsoyannis, J. Phys. Chem. C 126, 11426, 2022; Lukens et al., Chemical Science, 2023; and Itoh et al., Journal of Luminescence, 2009).", "r²SCAN+U can choose the wrong magnetic order, or give one to a crystal that really has none."], "caution": "Some of these results are doubtful; see the notes after them.", "values": {"formation_energy_eV_per_atom": -1.052, "energy_above_hull_meV_per_atom": 95, "band_gap_eV": 0.27, "gap_is_direct": true, "least_direct_gap_eV": 0.27, "density_g_per_cm3": 5.0, "volume_Å3_per_atom": 37.32, "magnetic_order": "antiferromagnetic", "kind_of_order_is_decided_in_this_method": false, "net_moment_μB_per_formula_unit": 0.0, "band_gap_with_spin_orbit_eV": 0.28, "dimensions_of_bonding": 3, "is_polar": false, "nearest_neighbours_Å": {"Cu–Br": 2.27, "U–Br": 2.71, "Tl–Br": 3.23}, "neighbours": {"Tl": "6 Br (2 at 3.23, 2 at 3.32 and 2 at 3.42 Å) [TlBr₆ octahedron, angles 75 to 100°]", "Cu": "6 Br (2 at 2.27 and 4 at 3.36 Å, the nearest two 180° apart)", "U": "6 Br (4 at 2.71 and 2 at 2.73 Å) [UBr₆ octahedron, angles 86 to 94°]", "Br1": "1 Cu at 2.27 Å and 2 Tl at 3.23 Å", "Br2": "1 U at 2.73 Å and 2 Tl at 3.32 Å", "Br3": "1 U at 2.71 Å, 1 Cu at 3.36 Å and 1 Tl at 3.42 Å"}, "lowest_mixture_of_other_formulas": [{"formula": "Tl2UBr6", "space_group": "P2_1/c", "share_of_atoms": 0.75, "formation_energy_eV_per_atom": -1.382, "structure_is_from": "Alexandria"}, {"formula": "CuBr2", "space_group": "C2/m", "share_of_atoms": 0.25, "formation_energy_eV_per_atom": -0.443, "structure_is_from": "the Materials Project"}], "energy_above_that_mixture_meV_per_atom": 95}, "structure": {"cell": {"a": 6.903, "b": 9.576, "c": 6.819, "beta": 96.48}, "sites": [["Tl", "2i", 0, 0.2243, 0], ["Cu", "1g", 0.5, 0, 0.5], ["U", "1h", 0.5, 0.5, 0.5], ["Br", "2m", 0.2098, 0, 0.3081], ["Br", "2n", 0.1499, 0.5, 0.2709], ["Br", "4o", 0.3727, 0.2926, 0.7246]], "relaxed_in": "r²SCAN+U (U = 1 eV on uranium)", "before_relaxation": {"source": "a calculated one from the Alexandria database", "space_group": "P2/m", "cell": {"a": 6.86, "b": 10.479, "c": 6.953, "beta": 100.44}, "sites": [["Tl", "2i", 0, 0.2244, 0], ["Cu", "1g", 0.5, 0, 0.5], ["U", "1h", 0.5, 0.5, 0.5], ["Br", "2m", 0.2095, 0, 0.2849], ["Br", "2n", 0.1402, 0.5, 0.2631], ["Br", "4o", 0.3764, 0.3145, 0.718]]}}, "notes_on_the_results": {"notes": ["Through its 6 Br, Tl shares edges with 2 Tl, and corners with 4 Cu and 4 U. Through its 6 Br, Cu shares edges with 2 U, and corners with 8 Tl. Through its 6 Br, U shares edges with 2 Cu, and corners with 8 Tl.", "The formation energy is relative to hcp Tl, fcc Cu, uranium's fitted energy and solid Br₂.", "The magnetic order is undecided, since the lowest states are too close to rank with confidence.", "Occupations of the f shells' natural orbitals, out of 1 for each spin, with U = 1 eV on uranium: U, majority 1.00, 0.49, 0.25, 0.24, 0.08, 0.07, 0.06 and minority 0.14, 0.13, 0.12, 0.06 × 3, 0.00. These 5f orbitals are found without spin–orbit coupling, which would mix them, so the real states are combinations of them.", "The electrons with a U may settle in several states, and this is the lowest that a search found in this cell.", "Spin–orbit coupling changes the gap by at most a third, and on average narrows the direct gaps by under a third of the least one, so the bands are taken not to be inverted by it."]}, "run_times": {"relaxation_and_ground_state": ["The learned potential PET-OMat, first guess at the structure, which DFT may not use (12 atoms): 14 s on 4 vCPUs (AMD EPYC).", "r²SCAN+U single point, 8 runs: from 25 s (12 atoms, 36 k-points, light settings) to 2.2 min (12 atoms, 24 k-points, spin-polarised) on 4 vCPUs (Intel Xeon), summing to 10 min.", "r²SCAN+U single point, 15 runs (spin-polarised): from 28 s (24 atoms, 16 k-points, light settings) to 90 s (48 atoms, 12 k-points, light settings) on 16 vCPUs (Intel Xeon), summing to 11 min.", "r²SCAN+U search for the lowest filling of the orbitals, 2 runs (spin-polarised, light settings): 55 s (24 atoms, 4 k-points) and 4.0 min (12 atoms, 6 k-points) on 4 vCPUs (Intel Xeon).", "r²SCAN+U relaxation, 7 runs (spin-polarised): from 54 s (12 atoms, 48 k-points, 2 steps) to 29 min (24 atoms, 24 k-points, 22 steps) on 16 vCPUs (Intel Xeon), summing to 49 min.", "r²SCAN+U single point with band energies, 3 runs (24 atoms, spin-polarised): from 55 s (16 k-points, bands at 12 k-points) to 3.6 min (48 k-points, bands at 75 k-points) on 16 vCPUs (Intel Xeon), summing to 7.2 min.", "r²SCAN+U+SOC single point with band energies (24 atoms, 16 k-points, bands at 12 k-points): 7.5 min on 16 vCPUs (Intel Xeon).", "r²SCAN+U+SOC single point with band energies (24 atoms, 16 k-points, with a search for the band edges over many further k-points): 79 min on 32 vCPUs (Intel Xeon).", "Together these used 63 vCPU-hours."]}}